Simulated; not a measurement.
{"material": "amorphous In₈₃Zn₁₇ oxide", "family": "amorphous oxide semiconductors", "design": {"base": "In", "second": "Zn", "second_percent": 17, "third": null, "third_percent": 0, "fourth": null, "fourth_percent": 0}, "nominal_atomic_percent": {"In": 34.37, "O": 58.59, "Zn": 7.04}, "method": "One cell of this glass, which learned potentials quenched from the melt and DFT then relaxed. One cell's values scatter about the glass's. Springs kept the hot anions from pairing. So fast a quench leaves more disorder than a real glass has, and the composition may really crystallise or unmix. VASP then calculated the cells in r²SCAN+rVV10 at one k-point, without spin. A cell counts as relaxed if no force is over 0.15 eV/Å. A learned potential proposes how the ions follow a strain or a field, and directions in which it slides are pinned. That can leave one cell's modulus a fifth too high. The moduli are Voigt's averages, an upper bound. Neighbours are counted within 1.32 times the cation's usual distance to its three nearest anions, and their means are over the cations. The mean bond length averages each kind of bond's median. The formation energy is from the elements' crystals and molecules, whose runs had their own cutoff and k-meshes, with no correction. The electrons' responses are plain r²SCAN's. The spectrum is of independent electrons on a finer mesh, with the empty bands raised by HSE06's shift. Tauc's line is fitted where α is 30,000 to 200,000 per cm, and no gap is given where it ends well below the cells' lowest transitions. The index is at 633 nm, from ε∞ in a finite field, with that spectrum's dispersion.", "check_against_measurements": {"summary": "Against measurements on dense films and bulk glasses of oxides and oxynitrides, this method's mean error, and its root-mean-square error in a change, were: density 1% low and 5% (45 cases); Young's modulus 18% low and 21% (29 cases); index 1% high and 3% (34 cases); dielectric constant κ 3% low and 37% (76 cases); Tauc gap 13% low and 23% (31 cases, and 1 with no value). Over amorphous materials of all sorts, they were 1% high and 2% for 50 bond lengths, and 1% high and 13% for 53 coordination numbers. No formation energy or thermal conductivity was compared.", "properties": {"density": {"bar": "met", "least_change_taken_as_resolved": "12%"}, "Young's modulus": {"bar": "missed, with an error in a change of 21% (23% among films), against a bar of 11% and 64% for predicting no change", "least_change_taken_as_resolved": "26%"}, "refractive index": {"bar": "missed, with an error in a change of 4.1% among films, against a bar of 3.5% and 19% for predicting no change", "least_change_taken_as_resolved": "7%"}, "dielectric constant κ": {"bar": "missed, with an error in a change of 37% (45% among films), against a bar of 15% and 90% for predicting no change", "least_change_taken_as_resolved": "57%"}, "mean bond length": {"bar": "missed, with an error in a change of 2.7% among films, against a bar of 2% and 22% for predicting no change", "least_change_taken_as_resolved": "4%"}, "mean coordination number": {"bar": "missed, with an error in a change of 13% (15% among films), against a bar of 10% and 69% for predicting no change", "least_change_taken_as_resolved": "17%"}}}, "atoms_in_the_cell": {"In": 34, "O": 58, "Zn": 7}, "density_g_per_cm3": 6.645, "youngs_modulus_gpa": 101.888, "mean_coordination": 5.317, "mean_bond_length_angstrom": 2.137, "formation_energy_ev_per_atom": -1.72, "bulk_modulus_gpa": 104.134, "shear_modulus_gpa": 38.105, "failures": [], "structure_from_the_learned_potential": {"cubic_cell_side_angstrom": 10.992, "positions_angstrom": {"In": [[0.193, 4.509, 0.658], [8.265, 2.973, 2.086], [7.823, 0.167, 7.806], [2.694, 8.146, 5.063], [2.844, 5.011, 3.22], [7.783, 5.218, 10.22], [0.787, 7.943, 2.061], [2.643, 10.403, 7.215], [6.105, 6.798, 4.574], [5.669, 4.651, 1.655], [8.409, 7.014, 1.794], [9.814, 10.937, 1.676], [5.221, 7.351, 7.797], [2.31, 2.247, 8.758], [9.578, 2.254, 9.793], [5.664, 2.335, 10.014], [6.816, 4.399, 7.444], [3.141, 4.85, 6.582], [2.181, 2.071, 1.305], [7.865, 9.463, 10.318], [4.616, 10.459, 10.324], [2.038, 7.772, 9.814], [3.882, 8.607, 2.208], [8.447, 7.375, 7.478], [8.884, 9.177, 4.619], [5.447, 9.794, 5.59], [2.729, 1.589, 4.854], [7.581, 1.147, 4.797], [5.148, 1.258, 2.079], [10.721, 1.483, 6.612], [0.506, 10.61, 10.12], [10.726, 4.9, 7.775], [5.167, 7.307, 10.773], [3.236, 4.753, 10.298]], "O": [[4.153, 3.35, 8.914], [8.705, 1.112, 2.929], [1.893, 1.442, 6.813], [4.654, 8.279, 4.194], [2.369, 6.102, 5.085], [10.605, 6.954, 8.393], [0.621, 1.292, 4.446], [6.92, 6.283, 8.54], [10.4, 9.404, 3.12], [3.712, 6.648, 9.144], [3.242, 0.273, 8.981], [5.479, 5.28, 10.683], [1.187, 3.766, 2.511], [7.75, 5.028, 1.367], [1.778, 4.359, 8.003], [8.988, 1.859, 7.86], [9.19, 0.105, 5.805], [9.881, 2.796, 0.775], [8.624, 9.319, 8.39], [6.346, 0.461, 6.453], [9.402, 0.091, 10.558], [9.314, 3.943, 3.57], [10.701, 3.533, 6.047], [3.872, 8.633, 6.867], [7.927, 7.386, 3.749], [4.12, 1.397, 0.215], [5.152, 5.521, 6.52], [2.612, 6.844, 2.214], [0.851, 0.399, 1.056], [7.259, 3.434, 9.241], [8.405, 7.224, 10.636], [1.469, 5.929, 10.622], [6.627, 8.011, 6.289], [0.422, 8.635, 0.076], [3.498, 3.53, 4.975], [6.549, 0.396, 9.672], [1.224, 9.445, 5.858], [6.426, 2.686, 1.011], [1.269, 9.316, 8.587], [5.26, 5.17, 3.625], [6.176, 2.131, 3.607], [3.662, 10.821, 5.374], [2.1, 9.195, 3.231], [0.366, 1.35, 8.925], [3.245, 1.376, 2.885], [1.703, 3.196, 10.628], [9.744, 7.988, 5.992], [3.665, 4.113, 1.437], [3.494, 8.72, 0.074], [8.302, 9.283, 1.359], [5.875, 8.794, 9.542], [7.023, 10.078, 4.132], [10.426, 6.417, 1.478], [5.21, 10.235, 1.557], [7.129, 3.29, 5.735], [8.739, 5.306, 6.909], [5.841, 7.509, 1.735], [9.864, 4.507, 9.716]], "Zn": [[5.465, 3.523, 4.727], [8.907, 4.241, 5.343], [10.973, 3.057, 3.885], [0.819, 10.404, 4.109], [6.687, 9.307, 2.397], [0.073, 8.563, 7.214], [10.342, 7.099, 10.34]]}}, "structure_relaxed_by_dft": {"cubic_cell_side_angstrom": 10.974, "positions_angstrom": {"In": [[0.194, 4.498, 0.661], [8.238, 2.976, 2.094], [7.816, 0.167, 7.787], [2.687, 8.13, 5.034], [2.834, 4.986, 3.243], [7.778, 5.21, 10.206], [0.786, 7.931, 2.054], [2.639, 10.379, 7.201], [6.081, 6.765, 4.601], [5.644, 4.647, 1.649], [8.397, 7.007, 1.795], [9.792, 10.919, 1.687], [5.222, 7.352, 7.776], [2.302, 2.231, 8.744], [9.541, 2.25, 9.777], [5.651, 2.328, 9.984], [6.815, 4.38, 7.434], [3.166, 4.846, 6.611], [2.177, 2.067, 1.314], [7.842, 9.455, 10.313], [4.602, 10.429, 10.314], [2.017, 7.744, 9.765], [3.875, 8.575, 2.194], [8.44, 7.366, 7.481], [8.868, 9.164, 4.623], [5.441, 9.788, 5.577], [2.721, 1.594, 4.854], [7.578, 1.162, 4.796], [5.15, 1.251, 2.068], [10.704, 1.476, 6.592], [0.503, 10.591, 10.111], [10.715, 4.886, 7.757], [5.143, 7.275, 10.729], [3.225, 4.732, 10.268]], "O": [[4.158, 3.34, 8.852], [8.758, 1.147, 2.975], [1.885, 1.432, 6.805], [4.658, 8.266, 4.183], [2.386, 6.089, 5.109], [10.625, 6.94, 8.383], [0.62, 1.292, 4.433], [6.903, 6.27, 8.535], [10.379, 9.371, 3.116], [3.685, 6.617, 9.078], [3.229, 0.263, 8.976], [5.442, 5.248, 10.646], [1.182, 3.756, 2.511], [7.724, 5.029, 1.363], [1.778, 4.347, 8.007], [8.972, 1.867, 7.83], [9.179, 0.09, 5.806], [9.854, 2.796, 0.777], [8.61, 9.3, 8.384], [6.328, 0.483, 6.446], [9.378, 0.097, 10.547], [9.293, 3.989, 3.541], [10.682, 3.527, 6.028], [3.864, 8.617, 6.851], [7.867, 7.409, 3.73], [4.108, 1.392, 0.208], [5.174, 5.526, 6.49], [2.596, 6.823, 2.258], [0.843, 0.404, 1.066], [7.264, 3.418, 9.233], [8.383, 7.226, 10.617], [1.48, 5.922, 10.628], [6.633, 8.021, 6.284], [0.425, 8.626, 0.076], [3.494, 3.529, 4.988], [6.538, 0.387, 9.647], [1.224, 9.432, 5.833], [6.424, 2.678, 0.989], [1.266, 9.308, 8.566], [5.245, 5.158, 3.619], [6.207, 2.156, 3.565], [3.667, 10.819, 5.371], [2.11, 9.2, 3.208], [0.353, 1.345, 8.918], [3.263, 1.393, 2.893], [1.705, 3.184, 10.607], [9.727, 7.952, 5.975], [3.645, 4.102, 1.444], [3.473, 8.679, 0.059], [8.277, 9.28, 1.37], [5.859, 8.776, 9.518], [7.012, 10.093, 4.127], [10.404, 6.406, 1.472], [5.205, 10.202, 1.544], [7.129, 3.277, 5.72], [8.724, 5.303, 6.908], [5.809, 7.464, 1.711], [9.854, 4.516, 9.705]], "Zn": [[5.456, 3.508, 4.718], [8.898, 4.261, 5.324], [10.929, 3.047, 3.868], [0.817, 10.39, 4.086], [6.666, 9.251, 2.426], [0.085, 8.538, 7.188], [10.326, 7.072, 10.333]]}}, "run_times": ["melt and quench on the learned potential PET-MAD-S 1.6 (with VASP's single points, to correct its pressure), 6 runs (99 atoms): 2,060 to 5,803 s each on 16 vCPUs (AMD EPYC, Intel Xeon).", "r²SCAN+rVV10 relaxation in VASP, 6 runs (99 atoms): 743 to 9,926 s each on 16 vCPUs (AMD EPYC, Intel Xeon).", "r²SCAN response to a field in VASP, 4 runs (99 atoms): 1,911 to 3,877 s each on 16 vCPUs (AMD EPYC, Intel Xeon).", "r²SCAN+rVV10 force constants in VASP, 4 runs (99 atoms): 1,754 to 2,755 s each on 16 vCPUs (AMD EPYC).", "r²SCAN+rVV10 elastic constants in VASP, 6 runs (99 atoms): 2,213 to 3,579 s each on 16 vCPUs (AMD EPYC, Intel Xeon).", "HSE06 levels in VASP, 4 runs (99 atoms): 224 to 488 s each on 16 vCPUs (AMD EPYC, Intel Xeon).", "r²SCAN optical spectrum in VASP, 4 runs (99 atoms): 1,613 to 2,396 s each on 16 vCPUs (AMD EPYC, Intel Xeon)."]}